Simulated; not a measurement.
{"formula": "RbCdGaF6", "space_group": "Imma", "property": "effective masses", "method": {"name": "r²SCAN without spin–orbit coupling or phonons, as the bare bands' conductivity masses, averaged over each edge's carriers at 300 K", "program": "The DFT code and BoltzTraP2 26.3.1", "known_error": "We have no test on bands as narrow as its holes', whose masses depend strongly on the functional, and whose real carriers often hop as small polarons, while in our tests the electrons' masses of 12 semiconductors were 8% off HSE06's."}, "notes": ["A carrier's mass is the harmonic mean over directions.", "The distance to the next band is the least at one k-point, among the states within 0.1 eV of the edge.", "Coordinates of k are in the reciprocal axes of the conventional cell.", "The remaining notes are on the crystal's structure and ground state.", "The gap of a halide in r²SCAN is typically 25 to 35% too narrow, by our tests."], "values": {"electron_mass_mₑ": 0.57, "electron_masses_by_direction_mₑ": {"along a": 0.53, "along c": 0.59, "along b": 0.61}, "electron_density_of_states_mass_mₑ": 0.57, "effective_density_of_conduction_states_at_300_K_per_cm3": 1.1e+19, "conduction_bottom_at": "Γ", "distance_to_the_next_conduction_band_eV": 2.95, "hole_mass_mₑ": 3.9, "hole_masses_by_direction_mₑ": {"along a": 1.4, "along b": 38, "along c": 38}, "hole_density_of_states_mass_mₑ": 10, "effective_density_of_valence_states_at_300_K_per_cm3": 8.4e+20, "valence_top_at": "zone-boundary point k = (0, 0.5, 0.5)", "distance_to_the_next_valence_band_eV": 0.3}, "structure": {"cell": {"a": 7.443, "b": 7.449, "c": 10.087}, "sites": [["Rb", "4e", 0, 0.25, 0.6517], ["Cd", "4c", 0.25, 0.25, 0.25], ["Ga", "4a", 0, 0, 0], ["F", "4e", 0, 0.25, 0.3572], ["F", "4e", 0, 0.25, 1.0299], ["F", "16j", 0.1774, -0.0123, 0.1315]], "relaxed_in": "r²SCAN", "starting_structure": "a calculated one from the Alexandria database"}, "ground_state": {"method": "r²SCAN", "program": "dft", "energy_above_hull_meV_per_atom": 19, "magnetic_order": "none"}, "notes_on_the_results": {"notes": ["The valence band comes within 0.02 eV of its top at Γ too."]}, "run_times": {"this_property": ["r²SCAN single point with band energies, 5 runs (18 atoms, 45 k-points): from 8 s (bands at 38 k-points) to 41 s (bands at 320 k-points) on 16 vCPUs, summing to 2.1 min.", "BoltzTraP2, band interpolation and Boltzmann transport (18 atoms, 4 bands, 492 irreducible k-points): 5 s on 4 vCPUs (AMD EPYC).", "Together these used 35 vCPU-minutes."]}}